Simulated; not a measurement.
{"property": "core-level binding energies and their shifts (XPS)", "surface": "bare Cu(111)", "species": "H2Se (hydrogen selenide), adsorbed whole. Its Se is bonded to 1 Cu of the surface.", "structure_from": "r²SCAN+rVV10 in our DFT code relaxed it, after a search with a learned potential. It's the lowest structure found in which the adsorbate stays whole, and its reactions, which may lead lower, weren't searched for. In that functional it lies at -0.64 eV from the clean slab and the free adsorbate.", "series": ["Core levels after adsorption of the hydrides of Ge, As, Se and Br on bare Cu(111), changing the element", "Core levels after adsorption of the hydrides of group 16 on bare Cu(111), changing the element", "Core levels after adsorption of H2Se on the close-packed faces of bare metals, changing the metal", "Core levels after adsorption of H2Se on the metals, nitrides and oxides that meet in selective deposition, changing the surface"], "slab": "The slab was cut from the bulk crystal, with 4 atomic layers. The lowest 2 are held at the bulk's places. Here its cell has 64 Cu, Se and 2 H in all, on 0.88 nm², which makes 1.14 of the added species per nm².", "definition": "A binding energy is the energy that takes one electron out of that atom's core shell, with the other electrons relaxed and the nuclei held, as in the main line of an X-ray photoelectron spectrum (XPS). It counts from the Fermi level. For a shift from a gas, the clean face's work function is added. A shift is this line less the other, so that a positive one is a higher binding energy. Its initial-state part is the change in the depth of the shell's Kohn–Sham level without a hole, and its final-state part is the rest, which is negative where the hole is better screened. Satellites, multiplets and vibrations are left out.", "method": "Plane-wave PAW DFT in VASP 6.6.1, in r²SCAN, RPBE and PBEsol, all on that one structure, with a cutoff of 450 eV, real-space projectors, Gaussian smearing of 0.15 eV, a shifted 4×4 mesh, and the Coulomb kernel cut off across the vacuum. The PAW files are Cu, Se_GW and H. Each energy is the difference of two self-consistent total energies, with and without the hole (ΔSCF). The hole is spherical and has no spin, and the rest of the core is frozen. The runs have no spin. The electron goes to the Fermi level. Our own classical correction, for a charge and its mirror image with the calculated dipole, takes out the repulsion of the hole's periodic images. Charges are Bader's, from critic2, and count the hole's own. They're only a rough guide to a shift, since a hole makes its atom's basin swell, and the border between two atoms of one element moves easily. So a species' gain of Bader electrons overstates what the hole draws from the slab, most of all where its atom is bonded to the surface. A bond here is a distance within about 0.4 Å of the sum of two covalent radii.", "scale": "The calculation gives only differences, so each functional is made to match one measured line of each element, which no shift depends on: Se 3d5/2 at 53.1 eV from the Fermi level in 2H-NbSe₂ (as given by Merentsov et al., 2023); Cu 2p3/2 at 932.7 eV from the Fermi level in copper (as given by the X-Ray Data Booklet).", "known_errors": "Our lab check was on faces of metals, clean and with atoms or small molecules. r²SCAN missed 19 measured shifts of the substrate's own top atoms by 0.07 eV on average, or 20% of their mean size (RPBE by 0.06 eV and PBEsol by 0.06 eV), and by 0.1 at most, and had the right sign in 15 of the 15 of 0.2 eV or more. It missed 34 binding energies by 0.20 eV on average, or 0.05% (RPBE by 0.26 eV and PBEsol by 0.27 eV), and by 0.7 at most. In a change of those from one species or surface to another it missed by 0.29 eV, or 23% of the changes' mean size. That met our own marks. It had no case like this one, with such a species on this sort of substrate, so these values' errors may be larger. The scale of Se is set in a metallic crystal, and carries over to other materials less well. On such scales r²SCAN's binding energies of gases were off from measurements by -0.1 to +0.1 eV for Sn, -1.2 to -0.3 eV for Ti, -1.1 to -0.3 eV for Cr, +0.3 to +0.4 eV for Fe and +0.2 to +0.9 eV for Co (at most 0.3%), and no other element was tested. A distance between such a line and another element's has that error too, and shifts between like compounds should be surer. On the molecules by which we chose the PAW files, r²SCAN's shifts differed on average from those of all-electron PySCF, whose whole core relaxes, by 0.03 eV for Se (2%; 2 molecules; 0.03 eV in the final-state part alone) and 0.09 eV for Cu (16%; 3 molecules; 0.10 eV in the final-state part alone). In tests on Al, Cu or Ru, a line moved by 0.02 eV on average and 0.07 at most with the holes twice as far apart, at the same coverage (6 holes, in PBEsol); by 0.01 eV on average and 0.02 at most with a finer k-mesh (6 holes, in PBEsol); by 0.04 eV on average and 0.14 at most with a cutoff of 600 eV and exact projectors (6 holes, in r²SCAN). At the top of a tall species the holes' distance moved one by 0.11 eV. No thicker slab of a metal was tested. No shift of a surface species from a free molecule was checked against measurements, and such a one also has the error of the face's vacuum level. The lines are for this coverage, and include the field of the species in the other cells. In three PBEsol tests outside metals, a quarter of the coverage moved a line by 0.14 to 0.37 eV, or 14 to 27% of the species' change to the vacuum level. A line also depends on its structure: bonds 0.02 Å shorter moved one molecule's Hf 4f by 0.22 eV.", "substrate": {"about": "Its own lines are of a hole in a supercell of 64 atoms of the bulk crystal, at the slab's calculated lattice. The scales' crystals have lattices of their own, so even a pure metal's line can differ a little from the one that sets its scale.", "binding_energy_eV": {"Cu 2p3/2": {"r²SCAN": 932.8, "RPBE": 932.81, "PBEsol": 932.81}}, "clean_face's_work_function_eV": {"r²SCAN": 4.85, "RPBE": 4.61, "PBEsol": 4.92}, "work_function_with_the_species_in_r²SCAN_eV": 4.14}, "lines": [{"line": "Se 3d5/2", "atom": "Se1", "which_is": "Se in H2Se, bonded to 2 H, and to Cu of the surface", "atoms_like_it_with_itself": 1, "bond_lengths_ang": {"H": [1.47, 1.47], "surface Cu": [2.48]}, "height_over_the_clean_face's_outermost_heavy_atom_ang": 2.6, "binding_energy_eV": {"r²SCAN": 56.3, "RPBE": 56.07, "PBEsol": 55.93}, "shifts": [{"from": "free H2Se's Se bonded to 2 H", "eV": {"r²SCAN": -1.32, "RPBE": -1.59, "PBEsol": -1.36}, "initial-state_part_in_r²SCAN_eV": 1.95, "final-state_part_in_r²SCAN_eV": -3.27}], "in_r²SCAN": {"bader_charge_without_and_with_the_hole_e": [0.22, 0.14], "species'_gain_of_bader_electrons_with_the_hole": 0.69, "correction_for_the_hole's_images_already_included_eV": -0.01}}, {"line": "Cu 2p3/2", "atom": "Cu2", "which_is": "surface Cu bonded to 9 Cu, and to Se of the species", "atoms_like_it_with_itself": 1, "bond_lengths_ang": {"Cu": "2.54 to 2.56", "species Se": [2.48]}, "height_over_the_clean_face's_outermost_heavy_atom_ang": 0.1, "binding_energy_eV": {"r²SCAN": 932.79, "RPBE": 932.79, "PBEsol": 932.79}, "shifts": [{"from": "the substrate's own line", "eV": {"r²SCAN": -0.02, "RPBE": -0.02, "PBEsol": -0.02}, "initial-state_part_in_r²SCAN_eV": 0.0, "final-state_part_in_r²SCAN_eV": -0.02}], "in_r²SCAN": {"bader_charge_without_and_with_the_hole_e": [0.05, 0.56], "correction_for_the_hole's_images_already_included_eV": 0.0}}], "agreement_of_the_functionals": {"shifts_whose_sign_they_agree_on": 1, "shifts_whose_sign_they_disagree_on": 0, "other_shifts_within_0.1_eV_of_zero_in_one_or_more": 1, "their_mean_span": "0.13 eV, or 20% of the shifts' mean size"}, "clean_face's_top_atoms'_binding_energies_in_r²SCAN_eV": ["Cu bonded to 9 Cu, 0.0 Å deep: 932.48", "Cu bonded to 12 Cu, 2.0 Å deep: 932.77"], "structure": {"about": "In Å, with z along the outward normal. The atoms with lines are numbered, and the rest of the species and the slab's nearest atoms follow.", "cell_ang": [[10.07, 0.0, 0.0], [-5.035, 8.721, 0.0], [0.0, 0.0, 19.0]], "atoms": ["Se1 0.00 0.00 0.00", "Cu2 0.01 -0.01 -2.48", "H -0.34 1.41 0.27", "H -1.39 -0.41 0.27", "Cu -1.25 2.19 -2.60", "Cu 1.28 -2.21 -2.59", "Cu 2.55 -0.01 -2.59", "Cu 1.28 2.19 -2.60", "Cu -2.53 -0.01 -2.60", "Cu -1.26 -2.21 -2.60", "Cu -1.22 0.71 -4.59", "Cu 0.02 -1.45 -4.59", "Cu 1.27 0.71 -4.59"]}, "run_times": ["the ground state of a slab in VASP, in PBEsol and then RPBE and then r²SCAN (67 atoms): 2,059 s on 16 vCPUs (AMD EPYC).", "a core hole of a slab in VASP, in PBEsol and then RPBE and then r²SCAN, 2 runs (67 atoms): 927 to 1,717 s each on 16 vCPUs (AMD EPYC)."]}